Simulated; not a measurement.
{"formula": "Ti5InSb2", "space_group": "I4/mcm", "property": "relaxed structure and formation energy", "method": {"name": "r²SCAN", "program": "dft", "known_error": "On compounds other than oxides and halides in our tests, it missed measured formation enthalpies by 0.06 eV per atom and volumes by 1.6% on average. Its competing phases and elements may have used any of our builds. Put on one zero, their energies agreed within 0.13 meV per atom in nine of ten, but about one magnetic run in fifty ended in another state."}, "notes": ["A learned potential took the relaxation's first steps, and DFT finished it. No distortion of lower symmetry was looked for, except any that an order of spins or orbitals brings, so the crystal may be unstable against one.", "The values with spin–orbit coupling rest on a further run, with no atom moved. All the others leave it out.", "The hull is built from a list of measured and predicted phases of these elements, in the same method. Most of those were relaxed by a learned potential and then loosely by DFT, which in a few left the potential's cell as it was.", "In our tests the cohesive energies of 22 transition metals missed by 0.4 eV per atom on average, and a compound carries its elements' errors in proportion.", "The states at the Fermi level are averaged over about 0.1 eV.", "A label such as Ti1 counts that element's sites, in the structure's order.", "The formation energy is relative to ω-Ti (lower in r²SCAN than its usual form), tetragonal In and rhombohedral Sb.", "Our list of phases has no other structure of this formula, so none was compared."], "structure": {"cell": {"a": 10.531, "c": 5.373}, "sites": [["Ti", "4b", 0, 0.5, 0.25], ["Ti", "16k", 0.078, 0.2298, 0], ["In", "4a", 0, 0, 0.25], ["Sb", "8h", 0.1635, 0.6635, 0]], "relaxed_in": "r²SCAN", "before_relaxation": {"source": "a calculated one from the Open Quantum Materials Database", "space_group": "I4/mcm", "cell": {"a": 10.56, "c": 5.375}, "sites": [["Ti", "4b", 0, 0.5, 0.25], ["Ti", "16k", 0.0781, 0.2308, 0], ["In", "4a", 0, 0, 0.25], ["Sb", "8h", 0.1638, 0.6638, 0]]}}, "values": {"formation_energy_eV_per_atom": -0.483, "energy_above_hull_meV_per_atom": 0, "cohesive_energy_eV_per_atom": 4.35, "band_gap_eV": 0.0, "states_at_fermi_level_per_eV_per_atom": 0.69, "unenhanced_sommerfeld_coefficient_mJ_per_K2_per_mol_of_atoms": 1.62, "density_g_per_cm3": 6.66, "volume_Å3_per_atom": 18.62, "magnetic_order": "none", "formation_energy_with_spin_orbit_eV_per_atom": -0.483, "band_gap_with_spin_orbit_eV": 0.0, "states_at_fermi_level_with_spin_orbit_per_eV_per_atom": 0.69, "dimensions_of_bonding": 3, "is_polar": false, "nearest_neighbours_Å": {"In–In": 2.69, "Ti–Ti": 2.69, "Ti–Sb": 2.78}, "neighbours": {"Ti1": "10 Ti (2 at 2.69 and 8 at 3.25 Å) and 4 Sb at 2.78 Å", "Ti2": "4 Sb (1 at 2.78, 1 at 2.81 and 2 at 3.05 Å), 5 Ti (1 at 2.86, 2 at 3.15 and 2 at 3.25 Å) and 2 In at 2.89 Å", "In": "2 In at 2.69 Å and 8 Ti at 2.89 Å", "Sb": "10 Ti (4 at 2.78, 2 at 2.81 and 4 at 3.05 Å)"}, "shortest_distances_of_other_pairs_Å": {"Sb–Sb": 3.72}, "lowest_mixture_of_other_formulas": [{"formula": "Ti2Sb", "space_group": "Cmce", "share_of_atoms": 0.75, "formation_energy_eV_per_atom": -0.551, "structure_is_from": "our own calculations"}, {"formula": "TiIn", "space_group": "P4/mmm", "share_of_atoms": 0.25, "formation_energy_eV_per_atom": -0.263, "structure_is_from": "the Materials Project"}], "energy_above_that_mixture_meV_per_atom": -4}, "notes_on_the_results": {"notes": ["The relaxed crystal is itself among the listed phases, one from OQMD.", "No lower state came from starting with parallel or opposed spins. The first, coarse run had moments, which died in the relaxation."]}, "run_times": {"relaxation_and_ground_state": ["The learned potential PET-MAD, first guess at the structure, which DFT may not use (16 atoms): 17 s on 4 vCPUs (AMD EPYC).", "r²SCAN single point, 8 runs: from 21 s (16 atoms, 320 k-points) to 71 s (16 atoms, 160 k-points, spin-polarised, light settings) on 4 vCPUs, summing to 6.0 min.", "r²SCAN single point, 3 runs (16 atoms, 160 k-points, spin-polarised, light settings): 18 to 27 s each on 16 vCPUs (Intel Xeon), summing to 68 s.", "r²SCAN relaxation (16 atoms, 160 k-points, spin-polarised, 5 steps): 4 s on one H100 GPU.", "r²SCAN relaxation (16 atoms, 160 k-points, spin-polarised, 5 steps): 63 s on 4 vCPUs (AMD EPYC).", "r²SCAN single point with band energies (16 atoms, 160 k-points, bands at 84 k-points): 62 s on 4 vCPUs (Intel Xeon Platinum 8175M).", "r²SCAN single point with density of states (16 atoms, 81 k-points, 648-point k-mesh for the density of states): 33 s on 4 vCPUs (Intel Xeon 6975P-C).", "r²SCAN+SOC single point with density of states (16 atoms, 81 k-points, 648-point k-mesh for the density of states): 4 s on one H100 GPU.", "Together these used 54 vCPU-minutes and 8 s of an H100."]}}